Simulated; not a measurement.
{"formula": "MnInF3", "space_group": "Ama2", "property": "Bader charges", "method": {"name": "r²SCAN+U (U = 1.7 eV on Mn), with Bader's analysis of the density", "program": "our DFT code", "known_error": "In our tests on over 100 crystals, our DFT code's and VASP's mean charges of an element differed by 0.01 e in the median, and by about 0.3 e at most, in perchlorates, where our DFT code's match a calculation with all the electrons."}, "notes": ["A Bader charge is not an oxidation state: in a salt it's usually smaller, and in an alloy it also counts how the atoms share the space.", "Our own script averages the atoms' charges, and gives any maximum of the density on a bond between two like atoms of a non-metal or metalloid to those atoms.", "The remaining notes are on the crystal's structure and ground state.", "In our tests on five chlorides and bromides, the gap in r²SCAN with a U was up to 1.5 eV too narrow. We have tested no fluoride, whose gap may be several eV too narrow.", "r²SCAN+U can choose the wrong magnetic order, or give one to a crystal that really has none."], "caution": "The crystal's structure or ground state is in some doubt; see the notes after the results.", "values": {"mean_charges_e": {"Mn": 1.62, "In": 0.89, "F": -0.83}, "mean_basin_volumes_Å3": {"Mn": 12.2, "In": 30.7, "F": 16.5}}, "structure": {"cell": {"a": 4.039, "b": 13.65, "c": 6.732}, "sites": [["Mn", "4b", 0.25, 0.0995, 0], ["In", "4b", 0.25, 0.3737, 0.0018], ["F", "4b", 0.25, 0.1149, 0.2984], ["F", "4b", 0.25, 0.2266, 0.8555], ["F", "4b", 0.25, 0.4398, 0.4938]], "relaxed_in": "r²SCAN+U (U = 1.7 eV on Mn)", "starting_structure": "a calculated one from the Alexandria database"}, "ground_state": {"method": "r²SCAN+U", "program": "our DFT code", "energy_above_hull_meV_per_atom": 126, "magnetic_order": "antiferromagnetic"}, "notes_on_the_results": {"notes": ["The remaining notes are on the crystal's structure and ground state.", "Another structure of this formula, one from the Materials Project in space group R3m, lies 72 meV per atom below the crystal."]}, "run_times": {"this_property": ["Our DFT code, r²SCAN+U single point with Bader charges (20 atoms, 120 k-points, spin-polarised): 63 s on 16 vCPUs (Intel Xeon)."]}}